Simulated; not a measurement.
{"formula": "C16H12Br2N4O", "space_group": "Fdd2", "property": "effective masses", "method": {"name": "r²SCAN+rVV10 without spin–orbit coupling or phonons, as the bare bands' conductivity masses, averaged over each edge's carriers at 300 K", "program": "The DFT code and BoltzTraP2 26.3.1"}, "notes": ["A carrier's mass is the harmonic mean over directions.", "The distance to the next band is the least at one k-point, among the states within 0.1 eV of the edge.", "Coordinates of k are in the reciprocal axes of the conventional cell.", "The remaining notes are on the crystal's structure and ground state.", "In a crystal of molecules, the gap in r²SCAN+rVV10 was typically 35 to 45% narrower than by G₀W₀ in our tests."], "values": {"electron_mass_mₑ": 8.8, "electron_masses_by_direction_mₑ": {"along c": 4.6, "along a": 16, "along b": 17}, "electron_density_of_states_mass_mₑ": 8.3, "effective_density_of_conduction_states_at_300_K_per_cm3": 6e+20, "conduction_bottom_at": "near k = (0.5, 0, 0)", "distance_to_the_next_conduction_band_eV": 0.0, "hole_mass_mₑ": 5.9, "hole_masses_by_direction_mₑ": {"along c": 2.7, "along a": 12, "along b": 21}, "hole_density_of_states_mass_mₑ": 7.6, "effective_density_of_valence_states_at_300_K_per_cm3": 5.2e+20, "valence_top_at": "zone-boundary point k = (0.5, 0.5, 0.5)", "distance_to_the_next_valence_band_eV": 0.0}, "structure": {"cell": {"a": 13.368, "b": 29.874, "c": 7.383}, "sites": [["C", "16b", 0.0033, 0.0879, 0], ["C", "16b", 0.0153, 0.1347, 0.9877], ["C", "16b", 0.0376, 0.2907, 0.5644], ["C", "16b", 0.0546, 0.3374, 0.5772], ["C", "16b", 0.0747, 0.4302, 0.597], ["C", "16b", 0.0926, 0.157, 0.8935], ["C", "16b", 0.1054, 0.1519, 0.4323], ["C", "16b", 0.1146, 0.106, 0.4235], ["H", "16b", 0.0445, 0.4829, 0.0232], ["H", "16b", 0.0438, 0.1672, 0.505], ["H", "16b", 0.0617, 0.0836, 0.4876], ["H", "16b", 0.0827, 0.4661, 0.6079], ["H", "16b", 0.089, 0.2679, 0.6309], ["H", "16b", 0.1016, 0.3878, 0.0699], ["O", "8a", 0, 0, 0.4435], ["N", "16b", 0.0367, 0.2274, 0.9748], ["N", "16b", 0.1026, 0.2006, 0.8867], ["Br", "16b", 0.0949, 0.0492, 0.8819]], "relaxed_in": "r²SCAN+rVV10", "starting_structure": "a measured one from the Crystallography Open Database"}, "ground_state": {"method": "r²SCAN+rVV10", "program": "dft", "energy_above_hull_meV_per_atom": 347, "magnetic_order": "none"}, "notes_on_the_results": {"on_the_method": {"known_error": "We have no test on crystals of molecules or on bands as narrow as its electrons' and holes', whose masses depend strongly on the functional, and whose real carriers often hop as small polarons."}}, "run_times": {"this_property": ["r²SCAN+rVV10 single point with band energies, 6 runs (70 atoms, 12 k-points): from 12 s (bands at 2 k-points) to 3.5 min (bands at 320 k-points) on 16 vCPUs, summing to 9.7 min.", "BoltzTraP2, band interpolation and Boltzmann transport (70 atoms, 14 bands, 168 irreducible k-points): 5 s on 4 vCPUs (AMD EPYC).", "Together these used 2.6 vCPU-hours."]}}